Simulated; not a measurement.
{"formula": "La2Ni4ZnSi3", "space_group": "P-4m2", "property": "electric field gradients and quadrupole couplings", "method": {"name": "r²SCAN", "program": "our DFT code", "known_error": "In our tests on 74 crystals, 83 quadrupole couplings of various elements lay typically 10% from the measured ones, and within 25% four times in five, though small ones can be far off."}, "notes": ["The gradients are for atoms at rest. Vzz is the tensor's principal value of largest size. A coupling is the size of eQVzz/h, for the isotope's tabulated quadrupole moment Q (Stone, IAEA, INDC(NDS)-0833, 2021). A site's number counts its element's sites in the structure's order."], "caution": "Some of these results are doubtful; see the notes after them.", "values": {"sites": {"La": {"Vzz_1e21_V_per_m2": -6.01, "asymmetry": 0.05, "Vzz_axis": "at right angles to c", "isotope": "139La", "quadrupole_coupling_size_MHz": 29.9, "highest_NQR_line_MHz": 6.42}, "Ni1": {"Vzz_1e21_V_per_m2": -0.2, "asymmetry": 0.0, "isotope": "61Ni", "quadrupole_coupling_size_MHz": 0.779, "highest_NQR_line_MHz": 0.39}, "Ni2": {"Vzz_1e21_V_per_m2": 0.73, "asymmetry": 0.0, "isotope": "61Ni", "quadrupole_coupling_size_MHz": 2.84, "highest_NQR_line_MHz": 1.42}, "Ni3": {"Vzz_1e21_V_per_m2": 4.64, "asymmetry": 0.21, "isotope": "61Ni", "quadrupole_coupling_size_MHz": 18.2, "highest_NQR_line_MHz": 9.15}, "Zn": {"Vzz_1e21_V_per_m2": 4.01, "asymmetry": 0.0, "isotope": "67Zn", "quadrupole_coupling_size_MHz": 11.8, "highest_NQR_line_MHz": 3.55}, "Si1": {"Vzz_1e21_V_per_m2": -1.94, "asymmetry": 0.0}, "Si2": {"Vzz_1e21_V_per_m2": -0.31, "asymmetry": 0.3}}}, "structure": {"cell": {"a": 4.121, "c": 9.591}, "sites": [["La", "2g", 0, 0.5, 0.2486], ["Ni", "1a", 0, 0, 0], ["Ni", "1b", 0.5, 0.5, 0], ["Ni", "2g", 0, 0.5, 0.6294], ["Zn", "1c", 0.5, 0.5, 0.5], ["Si", "1d", 0, 0, 0.5], ["Si", "2g", 0, 0.5, 0.8794]], "relaxed_in": "r²SCAN", "starting_structure": "a calculated one from the Alexandria database"}, "ground_state": {"method": "r²SCAN", "program": "our DFT code", "energy_above_hull_meV_per_atom": 6, "magnetic_order": "none"}, "notes_on_the_results": {"notes": ["Among the atoms of La, Vzz lies along 2 different directions.", "The gradient at Ni1, Ni2 and Ni3 is less sure than the known error says. In our repeats of gradients over 0.3 × 10²¹ V/m² that passed our other checks, our DFT code's and VASP's sizes differed by over a quarter at 17 of 48 sites of Ni and 12 of 44 of Ir, against 4% of all others.", "At Ni1, Ni2, Ni3, Zn, Si1 and Si2, a coarser mesh of k-points may change the gradient by up to a quarter, or by 0.04 × 10²¹ V/m² where it is small."]}, "run_times": {"this_property": ["Our DFT code, r²SCAN single point with electric field gradients (10 atoms, 2,352 k-points): 27 s on 16 vCPUs (AMD EPYC).", "Our DFT code, r²SCAN single point with electric field gradients (10 atoms, 1,152 k-points): 71 s on 4 vCPUs (AMD EPYC).", "Together these used 12 vCPU-minutes."]}}